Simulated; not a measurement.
{"formula": "Rb3MgH5", "space_group": "I4/mcm", "property": "relaxed structure and formation energy", "method": {"name": "r²SCAN", "program": "dft", "known_error": "On compounds other than oxides and halides in our tests, it missed measured formation enthalpies by 0.06 eV per atom and volumes by 1.6% on average. Its competing phases and elements may have used one too. Put on one zero, their energies agreed within 0.13 meV per atom in nine of ten, but about one magnetic run in fifty ended in another state."}, "notes": ["The hull is built from a list of measured and predicted phases of these elements, in the same method. Most of those were relaxed by a learned potential and then loosely by DFT, which in a few left the potential's cell as it was.", "The formation energy leaves out zero-point energy, which matters with so much hydrogen.", "A label such as Rb1 counts that element's sites, in the structure's order.", "The formation energy is relative to bcc Rb, hcp Mg and H₂ molecules.", "The gap in r²SCAN is typically 20 to 30% too narrow, by our tests."], "values": {"formation_energy_eV_per_atom": -0.296, "energy_above_hull_meV_per_atom": 15, "cohesive_energy_eV_per_atom": 2.03, "band_gap_eV": 3.46, "gap_is_direct": false, "least_direct_gap_eV": 3.51, "density_g_per_cm3": 2.48, "volume_Å3_per_atom": 21.24, "magnetic_order": "none", "dimensions_of_bonding": 3, "is_polar": false, "nearest_neighbours_Å": {"Mg–H": 1.84, "Rb–H": 2.87}, "neighbours": {"Rb1": "10 H (2 at 3.07 and 8 at 3.29 Å)", "Rb2": "8 H (2 at 2.87, 2 at 2.90 and 4 at 3.15 Å)", "Mg": "4 H at 1.84 Å [MgH₄ tetrahedron, angles 105 to 112°]", "H1": "6 Rb (4 at 2.90 and 2 at 3.07 Å)", "H2": "1 Mg at 1.84 Å and 5 Rb (1 at 2.87, 2 at 3.15 and 2 at 3.29 Å)"}, "shortest_distances_of_other_pairs_Å": {"Rb–Mg": 3.67}, "lowest_mixture_of_other_formulas": [{"formula": "Rb2MgH4", "space_group": "I4/mmm", "share_of_atoms": 0.778, "formation_energy_eV_per_atom": -0.327, "structure_is_by_analogy": true}, {"formula": "RbH", "space_group": "Fm-3m", "share_of_atoms": 0.222, "formation_energy_eV_per_atom": -0.257, "structure_is_from": "the Materials Project"}], "energy_above_that_mixture_meV_per_atom": 15}, "measured": ["Measured on Rb3MgH5 (P4/ncc): volume 22.23 Å³/atom (diffraction)."], "structure": {"cell": {"a": 7.886, "c": 12.295}, "sites": [["Rb", "4a", 0, 0, 0.25], ["Rb", "8h", 0.1795, 0.6795, 0], ["Mg", "4b", 0, 0.5, 0.25], ["H", "4c", 0, 0, 0], ["H", "16l", 0.1308, 0.6308, 0.3418]], "relaxed_in": "r²SCAN", "before_relaxation": {"source": "a calculated one from the Materials Project", "space_group": "P4/ncc", "origin_choice": 2, "cell": {"a": 8.072, "c": 12.329}, "sites": [["Rb", "4c", 0.25, 0.25, 0.0118], ["Rb", "8f", 0.0629, 0.9371, 0.25], ["Mg", "4b", 0.75, 0.25, 0], ["H", "4c", 0.25, 0.25, 0.2709], ["H", "16g", 0.0969, 0.6508, 0.4081]]}}, "notes_on_the_results": {"notes": ["DFT reaches this structure both by itself and after a learned potential has taken the relaxation's first steps. No distortion of lower symmetry was looked for, except any that an order of spins or orbitals brings, so the crystal may be unstable against one.", "The crystal's relaxation began in space group P4/ncc with 36 atoms in the primitive cell, and ended within 0.03 Å of the higher symmetry of space group I4/mcm.", "No other structure of this formula was found to lie lower.", "The relaxed crystal is itself among the listed phases, one from the Materials Project, and the Materials Project or the COD lists a sample in that entry's space group, which needn't be the relaxed crystal's.", "No moments survive from a start with parallel spins.", "The band gap is indirect, from Γ to a point near k = (0.33, 0, 0). At their nearest, the two edges' k-points lie 0.27 Å⁻¹ apart. The least direct gap lies at Γ. Here k is in the reciprocal axes of the conventional cell."]}, "run_times": {"relaxation_and_ground_state": ["The learned potential PET-MAD, first guess at the structure, which DFT may not use (36 atoms): 21 s on 4 vCPUs (AMD EPYC).", "r²SCAN single point, 3 runs: from 11 s (18 atoms, 3×3×3 k-mesh, spin-polarised) to 24 s (36 atoms, 18 k-points, spin-polarised) on 4 vCPUs (AMD EPYC), summing to 46 s.", "r²SCAN single point (36 atoms, 18 k-points, spin-polarised): 10 s on 16 vCPUs (AMD EPYC).", "r²SCAN relaxation, 3 runs (36 atoms): from 12 s (8 k-points, 5 steps) to 15 s (18 k-points, 6 steps) on 16 vCPUs (AMD EPYC), summing to 40 s.", "r²SCAN relaxation (18 atoms, 3×3×3 k-mesh, 2 steps): 8 s on 4 vCPUs (AMD EPYC).", "r²SCAN single point with band energies, 2 runs (18 atoms, 3×3×3 k-mesh): 8 s (bands at 10 k-points) and 11 s (bands at 29 k-points) on 4 vCPUs (AMD EPYC).", "Together these used 20 vCPU-minutes."]}}